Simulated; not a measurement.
{"formula": "Ra2Cu2AmNbO8", "space_group": "P4/mmm", "property": "orbital make-up of the electronic states", "method": {"name": "r²SCAN+U (U = 3 eV on Cu), with Löwdin's projections of the states", "program": "our DFT code", "known_error": "In our tests on eleven compounds of Cr to Ni, VASP's U, which acts on other orbitals than our DFT code's, gave the d states 1 to 9 points more of the valence edge, in one made the lowest empty state another band's, and moved the d states' centre up by up to 0.4 eV and the anion's p down by up to 0.6 in the five where those were compared, while another choice of orbitals often changes a share by 10 to 60% of itself."}, "notes": ["Our DFT code projects the states on free atoms' orbitals, made orthogonal by Löwdin's method, and our own script averages over energy, so counts and shares are approximate.", "A shell's centre is the mean energy of the middle 80% of its filled states, over all its element's atoms, and its marks are the means around their 10% and 90% points. Its count includes its share of the bonds, so a formally empty shell has one too.", "What a shell has below the lowest energy that is counted, as in the 2s bands of N, O and F, is left out, so its count can be short.", "Energies are from the Fermi level, and states are counted down to −12 eV. A shell may have gaps between its marks, so its centre is a mean and needn't be a level. Weight in a distant band can pull a mark far out, and the centre too.", "The U lowers the filled states of the shell that it acts on and raises the empty ones, so these figures depend on its size.", "In reality the 5f states of Am are much changed by spin–orbit coupling and by correlation, which are left out, so their figures are only a rough guide.", "Densities of states are of both spins, and are converged to about 5%, except beside narrow peaks and in dips. Those at the Fermi level are averaged over about 0.1 eV, so beside a steep edge they take in its tail.", "The rest of the states lies in shells that aren't named, such as most elements' outer s, or in no orbital, as between the atoms. Most metals' empty p shells aren't projected on, so their neighbours' counts and shares take in part of that weight.", "The empty d shell of Ra is projected on for the shares, and not for the counts.", "The d shells of Ra and Am are wide enough to take in part of the neighbours' states, so their weight in the filled states and at the Fermi level can be too high.", "The remaining notes are on the crystal's structure and ground state.", "Nearly all the compounds of Am and Ra from which the hull is built are copies of like elements' compounds, so a missing competing phase is likelier than usual.", "A partly filled 5f shell has several states in r²SCAN, and a calculation can end in one that is up to 0.1 eV per atom above the lowest, with another gap and another ranking of the magnetic orders. In our tests against measurement, r²SCAN bound trivalent americium too weakly, by about 0.8 eV for each Am atom, and tetravalent by 0.4. So it can make americium divalent where it really isn't.", "The ground state's moments on americium are the spins alone, without the orbital moments that spin–orbit coupling brings. In trivalent americium, the usual kind, the orbital moment cancels the spin, so americium may really have no moment.", "r²SCAN puts the filled 5f levels of americium too high and the empty ones too low, which can close a gap.", "r²SCAN+U can choose the wrong magnetic order, or give one to a crystal that really has none."], "caution": "The crystal's structure or ground state is in some doubt; see the notes after the results.", "values": {"filled_shells": {"Cu 3d": {"electrons_per_atom": 9.3, "centre_eV": -4.52, "lower_mark_eV": -6.1, "upper_mark_eV": -2.5}, "Am 6d": {"electrons_per_atom": 1.3, "centre_eV": -4.46, "lower_mark_eV": -7.2, "upper_mark_eV": -2.6}, "Am 5f": {"electrons_per_atom": 6.2, "centre_eV": -0.8, "lower_mark_eV": -2.6, "upper_mark_eV": -0.1}, "Nb 4d": {"electrons_per_atom": 2.6, "centre_eV": -5.27, "lower_mark_eV": -7.5, "upper_mark_eV": -3.6}, "O 2p": {"electrons_per_atom": 5.1, "centre_eV": -3.63, "lower_mark_eV": -6.1, "upper_mark_eV": -2.0}}, "states_at_the_fermi_level_per_eV_per_atom": 0.11, "mean_states_per_eV_per_atom_in_ranges_from_the_fermi_level": {"−1.5 to 0 eV": 0.3, "−0.3 to 0 eV": 0.66, "0 to 0.3 eV": 0.092, "0 to 1.5 eV": 0.16}, "shares_at_the_fermi_level_percent": {"Am 5f": 71, "O 2p": 14, "Cu 3d": 11, "the rest": 3}, "states_at_the_fermi_level_per_eV_per_atom_of_its_element": {"Ra 6d": 0.002, "Cu 3d": 0.088, "Am 6d": 0.005, "Am 5f": 1.14, "Nb 4d": 0.0, "O 2p": 0.029}}, "structure": {"cell": {"a": 3.984, "c": 12.239}, "sites": [["Ra", "2g", 0, 0, 0.3042], ["Cu", "2h", 0.5, 0.5, 0.1323], ["Am", "1a", 0, 0, 0], ["Nb", "1d", 0.5, 0.5, 0.5], ["O", "2e", 0, 0.5, 0.5], ["O", "2h", 0.5, 0.5, 0.3396], ["O", "4i", 0, 0.5, 0.1189]], "relaxed_in": "r²SCAN+U (U = 3 eV on Cu)", "starting_structure": "a guess, made by putting other elements into another crystal's structure, with its cell estimated from like compounds, by learned potentials and a fit to DFT's volumes"}, "ground_state": {"method": "r²SCAN+U", "program": "our DFT code", "energy_above_hull_meV_per_atom": 23, "magnetic_order": "antiferromagnetic"}, "notes_on_the_results": {"notes": ["Within 1.5 eV of the Fermi level the density of states, per eV and atom and averaged over about 0.1 eV, is highest (0.88) at −0.95 eV. It stays above half of that from −1.03 to −0.83 eV. Within 1.5 eV of the Fermi level it is lowest (0.016) at −0.65 eV.", "The remaining notes are on the crystal's structure and ground state.", "The electrons with a U may settle in several states, and this is the lowest that a search found in this cell.", "The crystal comes out as a metal with its U, which suits insulators: a U favours moments, and an order of charges or orbitals that would open a gap can be missed.", "Spin–orbit coupling takes the ground state's density of states at the Fermi level from 0.11 to 0.20 per eV per atom."]}, "run_times": {"this_property": ["Our DFT code, r²SCAN+U single point with density of states, 2 runs (28 atoms, 147 k-points, 864-point k-mesh for the density of states, spin-polarised): 4.2 to 4.3 min each on 16 vCPUs (Intel Xeon).", "Of these, the runs added for the analysis of the shells (methods run: r²SCAN+U) used 69 vCPU-minutes.", "Of these, the runs added for the analysis of the Fermi level (methods run: r²SCAN+U) used 68 vCPU-minutes.", "A calculation may also rest on runs that weren't added for it."]}}